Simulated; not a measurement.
{"reaction": "Zr(NMe2)3(OEt) → Zr(NMe2)3 + OEt", "what": "Loss of OEt from tris(dimethylamido)(ethoxo)zirconium as a radical, in the gas", "ligands": {"NMe2": "dimethylamido", "OEt": "ethoxo"}, "about": "Each species is calculated as one uncharged molecule in vacuum, in its lowest form found, whatever its form in a real solid, liquid or vapour. Molecules are chosen to fill series, and some have never been made.", "series": ["Loss of OEt from M(NMe2)3(OEt) as a radical, in the gas", "Loss of X from Zr(NMe2)3X as a radical, in the gas", "Loss of OEt from Zr(OEt)Z3 as a radical, in the gas"], "method": {"program": "The DFT code, in Gaussian basis sets, with all electrons and scalar relativity (X2C).", "structures": "Shapes, conformers and spins were searched with the learned potential OrbMol-v2. The lowest few of each spin were then relaxed in PBE0-D3(BJ), which also gave the harmonic vibrations. That used x2c-TZVPPall on C and H, and the energies' basis on other atoms.", "energies": "Single points on those structures, each with a search for lower electronic states, in x2c-TZVPPall (quadruple zeta from K on) with added diffuse functions, and with no counterpoise correction. Open shells are unrestricted, and so is a singlet where that lowers it. Each species has the spin that is lowest in ωB97M-V, which is the main method. ωB97M(2) is a double hybrid. Its second-order term can fail badly for a partly filled d shell, above all in the first row.", "CCSD(T)": "On restricted Hartree–Fock orbitals, in x2c-TZVPPall, plus MP2's change on going to x2c-QZVPPall with added diffuse functions. Hf to Hg instead have cc-pwCVTZ-PP and cc-pwCVQZ-PP, with core potentials. The valence is correlated, with any shells just under it, and the rest is frozen. It isn't extrapolated to a complete basis.", "thermal_terms": "An ideal gas at 1 bar, of rigid rotors with PBE0-D3(BJ)'s unscaled harmonic vibrations. The entropy of modes under about 100 cm⁻¹ is damped by Grimme's formula. Only one conformer counts, so entropies and free energies of floppy molecules are rough. All the methods share these terms, and the spin–orbit shift.", "charges_and_bond_orders": "Intrinsic charges and spin populations come from the DFT code's own form of intrinsic atomic orbitals, and bond orders are Wiberg–Mayer indices in similar orbitals.", "spin_orbit_coupling": "Its shift is that of self-consistent two-component PBE0, in a triple-zeta basis with spin–orbit core potentials on heavy atoms. A light degenerate radical has its first-order lowering instead, and a free F, Cl or Br atom has its hydride's shift plus that lowering (an atom's from the DFT code's built-in PBE atom)."}, "check_against_measurements": "This reaction counts as unchecked, as the check had too few cases like it. On 30 measured transition metals' bond enthalpies (nearly all to F, Cl or methyl, and none of them to Zr or Hf), ωB97M-V is off by a mean of 18 kJ/mol (4.8%), and passes the marks that were set beforehand.", "check_of_the_search": "Of 139 random reactions that were searched again, with 2.5 times the effort and other random starts, 0 of 263 species and 2 of 32 saddles came out over 4 kJ/mol lower. The largest fall in a barrier was 41 kJ/mol (13%). The reaction enthalpies moved by a mean of 0.1 kJ/mol (0.04%). That leaves out 1 whose repeat hadn't ended.", "products_less_reactants": {"enthalpy_at_298_K_kJ_per_mol": {"ωB97M-V": 481.6, "PBE0-D3(BJ)": 458.8, "r²SCAN-D4": 454.6, "ωB97M(2)": 485.3, "CCSD(T)": 488.0}, "agreement": "The 5 values agree on its sign. They span 33 kJ/mol, or 7% of ωB97M-V's.", "its_parts_kJ_per_mol": {"ωB97M-V electronic energy": 494.7, "spin–orbit shift": -0.1, "PBE0-D3(BJ) zero-point energy": -13.4, "heating to 298 K": 0.3}, "PBE0-D3(BJ)_entropy_at_298_K_J_per_mol_K": 167, "ωB97M-V_Gibbs_energy_at_1_bar_kJ_per_mol": {"298 K": 432, "500 K": 394, "700 K": 357}, "D3(BJ)_dispersion's_part_of_PBE0's_value_kJ_per_mol": 14.8}, "the_broken_bond_in_PBE0-D3(BJ)": {"ligand": "OEt", "distances_Å": {"Zr–O": 1.946}, "bond_order": 0.92, "relaxed_force_constant_N_per_m": 326, "ligand's_intrinsic_charge_e": -0.41, "ligand's_Bader_charge_e": -0.68, "electronic_energy_to_part_the_unrelaxed_fragments_kJ_per_mol": 501, "their_relaxation_afterwards_kJ_per_mol": {"the rest": -25, "the ligand": -5}}, "ceilings_on_the_rate": {"method": "A rough ceiling, as no path was searched: the equilibrium constant, times the rate at which the two products would rejoin if every collision of hard spheres 5 Å across did so, and at most kT/h. A barrier to rejoining, a change of spin or the need to line up makes the real rate lower, perhaps by powers of ten. It's the forward rate alone, in the high-pressure limit, so a small molecule at a reactor's pressure can be far slower, and a surface far faster. The rates aren't checked against measurements, and an error of 10 kJ/mol changes one 8-fold at 300 °C. The methods share their entropies, whose error can be tenfold too, and isn't in the spread.", "200 °C": {"log10_of_the_rate_per_s": {"ωB97M-V": -34.3, "PBE0-D3(BJ)": -31.8, "r²SCAN-D4": -31.3, "ωB97M(2)": -34.7, "CCSD(T)": -35.0}, "spread_across_methods_in_powers_of_ten": 3.7, "in_ωB97M-V": {"set_by": "the products' parting", "ΔH_kJ_per_mol": 480, "log10_of_the_prefactor_of_exp(−ΔH/RT)_per_s": 18.7}}, "300 °C": {"log10_of_the_rate_per_s": {"ωB97M-V": -24.9, "PBE0-D3(BJ)": -22.9, "r²SCAN-D4": -22.5, "ωB97M(2)": -25.3, "CCSD(T)": -25.5}, "spread_across_methods_in_powers_of_ten": 3.0, "in_ωB97M-V": {"set_by": "the products' parting", "ΔH_kJ_per_mol": 479, "log10_of_the_prefactor_of_exp(−ΔH/RT)_per_s": 18.7}}, "400 °C": {"log10_of_the_rate_per_s": {"ωB97M-V": -18.4, "PBE0-D3(BJ)": -16.6, "r²SCAN-D4": -16.3, "ωB97M(2)": -18.7, "CCSD(T)": -18.9}, "spread_across_methods_in_powers_of_ten": 2.6, "in_ωB97M-V": {"set_by": "the products' parting", "ΔH_kJ_per_mol": 478, "log10_of_the_prefactor_of_exp(−ΔH/RT)_per_s": 18.7}}}, "species": [{"species": "Zr(NMe2)3(OEt)", "name": "tris(dimethylamido)(ethoxo)zirconium", "formula": "C8H23N3OZr", "spin": "singlet", "starts_relaxed": {"by the learned potential": 40, "by DFT, until clearly higher": 2}, "in_PBE0-D3(BJ)": {"bonds_to_the_centre": [{"ligand": "NMe2", "count": 3, "distances_Å": {"Zr–N": 2.045}, "bond_order": 0.95, "relaxed_force_constant_N_per_m": 281, "ligand's_intrinsic_charge_e": -0.34}, {"ligand": "OEt", "count": 1, "distances_Å": {"Zr–O": 1.946}, "bond_order": 0.92, "relaxed_force_constant_N_per_m": 326, "ligand's_intrinsic_charge_e": -0.41}], "angles_degrees": {"N–Zr–N": [107, 108], "N–Zr–O": [111, 112]}, "centre's_charge_e": {"intrinsic": 1.43, "Bader": 2.45}, "dipole_moment_D": 0.44, "highest_filled_level_eV": -5.86, "orbital_gap_eV": 5.56, "zero_point_energy_kJ_per_mol": 821.9, "entropy_at_298_K_J_per_mol_K": 638, "strongest_harmonic_infrared_bands_[cm⁻¹,km/mol]": [[542, 218], [985, 397], [1213, 651], [2963, 711], [2996, 391]], "atoms_Å": "Zr 0.000 0.000 0.000; C 2.101 -1.627 1.321; N 0.891 -0.897 1.608; C 0.581 -0.868 3.011; H 2.314 -1.629 0.245; H 2.978 -1.192 1.823; H 2.029 -2.679 1.634; H 1.388 -0.405 3.600; H -0.334 -0.300 3.188; H 0.431 -1.880 3.415; C -1.117 -1.136 -2.558; N -0.752 -1.475 -1.205; C -0.898 -2.881 -0.934; H -2.174 -1.362 -2.765; H -0.972 -0.067 -2.747; H -0.514 -1.681 -3.299; H -0.286 -3.496 -1.611; H -0.594 -3.107 0.090; H -1.940 -3.212 -1.054; C -1.239 2.337 1.381; N -1.566 1.092 0.731; C -2.985 0.879 0.629; H -0.154 2.483 1.428; H -1.613 2.370 2.415; H -1.660 3.205 0.851; H -3.461 0.836 1.620; H -3.481 1.685 0.069; H -3.193 -0.063 0.118; C 3.545 1.698 -0.551; C 2.312 1.911 -1.405; O 1.246 1.133 -0.974; H 3.865 0.655 -0.593; H 3.336 1.948 0.491; H 4.370 2.325 -0.898; H 2.024 2.971 -1.382; H 2.539 1.669 -2.451"}}, {"species": "Zr(NMe2)3", "name": "tris(dimethylamido)zirconium", "formula": "C6H18N3Zr", "spin": "doublet", "⟨S²⟩_in_ωB97M-V": 0.752, "starts_relaxed": {"by the learned potential": 32, "by DFT, until clearly higher": 1}, "in_PBE0-D3(BJ)": {"bonds_to_the_centre": [{"ligand": "NMe2", "count": 3, "distances_Å": {"Zr–N": 2.038}, "bond_order": 1.01, "relaxed_force_constant_N_per_m": 280, "ligand's_intrinsic_charge_e": -0.32}], "angles_degrees": {"N–Zr–N": [120]}, "centre's_charge_e": {"intrinsic": 0.97, "Bader": 1.82}, "centre's_intrinsic_spin_population": 1.06, "dipole_moment_D": 0.15, "highest_filled_level_eV": -3.89, "orbital_gap_eV": 3.01, "zero_point_energy_kJ_per_mol": 639.4, "entropy_at_298_K_J_per_mol_K": 526, "strongest_harmonic_infrared_bands_[cm⁻¹,km/mol]": [[549, 135], [982, 383], [1288, 153], [2968, 727], [3006, 228]], "atoms_Å": "Zr 0.000 0.000 0.000; C 1.768 2.464 -0.883; N 0.737 1.900 -0.054; C 0.171 2.877 0.843; H 2.158 1.722 -1.584; H 1.389 3.305 -1.481; H 2.613 2.841 -0.289; H 0.935 3.313 1.503; H -0.584 2.424 1.495; H -0.311 3.705 0.303; C -2.217 -1.719 1.071; N -1.838 -0.353 0.808; C -2.877 0.574 1.168; H -1.401 -2.409 0.830; H -3.095 -2.025 0.484; H -2.457 -1.877 2.132; H -3.108 0.536 2.243; H -2.591 1.600 0.924; H -3.810 0.362 0.627; C 2.380 -1.300 -1.291; N 0.989 -1.499 -0.965; C 0.509 -2.780 -1.409; H 2.557 -1.315 -2.376; H 3.017 -2.074 -0.840; H 2.740 -0.338 -0.911; H -0.555 -2.899 -1.192; H 0.632 -2.901 -2.495; H 1.046 -3.610 -0.926"}}, {"species": "OEt", "name": "ethoxyl radical", "formula": "C2H5O", "smiles": "CC[O]", "spin": "doublet", "⟨S²⟩_in_ωB97M-V": 0.754}], "run_times": ["search over shapes, conformers and spins, with the learned potential OrbMol-v2, 3 runs (8 to 36 atoms): 22 to 482 s each on 4 vCPUs (AMD EPYC).", "PBE0-D3(BJ) relaxations and vibrations, in the DFT code, 2 runs (28 to 36 atoms): 262 to 700 s each on 16 vCPUs (AMD EPYC).", "single points in four functionals, with PBE0's charges and bond orders, in the DFT code, 2 runs (28 to 36 atoms): 202 to 302 s each on 16 vCPUs (AMD EPYC).", "PBE0-D3(BJ) relaxations and vibrations, in the DFT code (8 atoms): 45 s on 4 vCPUs (AMD EPYC).", "single points in four functionals, with PBE0's charges and bond orders, in the DFT code (8 atoms): 31 s on 4 vCPUs (AMD EPYC).", "PBE0 single points without and with spin–orbit coupling, in the DFT code (36 atoms): 45 s on 16 vCPUs (AMD EPYC).", "CCSD(T) in a triple-zeta basis, and MP2 in a quadruple-zeta one, in the DFT code, 2 runs (28 to 36 atoms): 64 to 113 s each on one H200.", "PBE0 single points without and with spin–orbit coupling, in the DFT code (28 atoms): 133 s on 8 vCPUs (AMD EPYC).", "PBE0 single points without and with spin–orbit coupling, in the DFT code (8 atoms): 19 s on 4 vCPUs (AMD EPYC).", "CCSD(T) in a triple-zeta basis, and MP2 in a quadruple-zeta one, in the DFT code (8 atoms): 27 s on 8 vCPUs (AMD EPYC).", "PBE0-D3(BJ) single points of the two unrelaxed fragments, in the DFT code (28 atoms): 36 s on 8 vCPUs (AMD EPYC)."]}